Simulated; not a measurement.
{"molecule": "n-C5H12", "what": "The cross section and rate for the ionisation of pentane by electrons, with its polarisability, in the gas", "formula": "C5H12", "smiles": "CCCCC", "about": "Each species is calculated as one molecule in vacuum, in its lowest form found. Molecules are chosen to fill series, and some have never been made.", "series": ["The ions of alkanes, in the gas"], "method": {"structure": "The lowest form found of the neutral, a singlet, from starts that the learned potential OrbMol-v2 proposed. It was relaxed in ωB97X-D3(BJ), in PySCF.", "cross_section": "The binary-encounter-Bethe (BEB) model of Kim and Rudd (Phys. Rev. A 50, 3954), a formula with no fitted constant, on the binding and kinetic energies of Hartree–Fock orbitals from PySCF 2.15.1. Those are in def2-TZVP. The level with the largest share (99%) of the orbital that ωB97X-D3(BJ)'s ion lacks is moved to ωB97M-V's vertical ionisation energy, as is any that lies above that, and the others keep Hartree–Fock's energies, which are often too deep. The rates depend strongly on those levels, so they're rougher than the peak. It's the total over all the ions that a collision gives, but leaves out excitation followed by autoionisation. Orbitals of like energies are listed together.", "on_G₀W₀'s_levels": "The same sum, on ωB97X-D3(BJ)'s orbitals in that basis, with their binding energies from PySCF's G₀W₀ (density-fitted, by analytic continuation), and with no level moved. Each estimates a band of the photoelectron spectrum, without spin–orbit coupling, though beyond about 20 eV a real band often breaks up into satellites. Levels that DFT puts deeper than 40 eV only keep DFT's energies, and are marked so. A level's make-up is Löwdin's, in the free atoms' orbitals.", "dipole_and_polarisability": "ωB97M-V without its VV10 term, in PySCF, with all electrons in x2c-TZVPPall and diffuse functions. The polarisability is the electronic part alone, from the dipole in small static fields."}, "checks_against_measurements": ["On 13 measured peak cross sections of main-group molecules (etchants, CO2 and halides of Si, Ga, Ge and Sn), BEB on Hartree–Fock's levels is off by a mean of 1.54 Å² (20.6%), and it misses the limits that were set beforehand (20% in values, 50% in their differences, and 85% of those with the right sign). Its mean signed error is -9.8%, and its largest is 3.71 Å². Its differences between related molecules are 38% off, and 10 of the 11 that are clearly not zero have the right sign. On those 13, BEB on G₀W₀'s levels is off by 22.7%, and misses the limits too. On 7 more (alcohols, oxides of nitrogen and C2H2), which are too few to judge, the two are off by 12.5% and 20.6%, or 16.1% and 19.5% with a rough value for SiMe4.", "The rates, and the cross sections away from the peak, aren't checked.", "On 240 measured photoelectron bands up to 20 eV, of 50 small closed-shell molecules with no metal (matched in order), G₀W₀ is off by a mean of 0.24 eV (1.6%) and at most 1.0 eV, which passes the limit of 3% that was set beforehand. On 58 measured first bands of closed shells, many with heavy atoms, G₀W₀ is off by a mean of 0.15 eV (1.3%) and at most 0.5 eV, which passes the limit of 3% that was set beforehand. Radicals' aren't checked.", "On 16 measured polarisabilities (of hydrides, halides, three metallocenes and OsO4), ωB97M-V is off by a mean of 0.31 Å³ (3.6%), which passes the limit of 6% that was set beforehand, as do its trends. Its mean signed error is -2.2%, and its largest is 0.93 Å³. Its differences between related molecules are 11% off, and 23 of the 23 that are clearly not zero have the right sign."], "vertical_ionisation_energy_eV": {"ωB97M-V": 11.09, "PBE0-D3(BJ)": 10.78, "r²SCAN-D4": 10.5, "B2GP-PLYP-D3(BJ)": 11.02, "CCSD(T)": 11.25}, "Hartree–Fock_orbitals_[binding_eV,kinetic_eV,electrons]": [[12.2, 37.6, 2, "moved to the ionisation energy"], [12.4, 27.7, 2], [12.5, 31.5, 2], [12.9, 28.7, 2], [13.4, 31.2, 2], [14.2, 27.2, 2], [14.8, 27.5, 2], [15.1, 31.5, 2], [16.1, 25.4, 4], [17.5, 22.3, 2], [21.2, 30.9, 2], [22.2, 35.6, 2], [24.9, 35.8, 2], [27.5, 35.1, 2], [29.3, 34.4, 2], [305.2, 435.9, 10]], "BEB_cross_section_Å²": {"12 eV": 0.0846, "15 eV": 1.11, "20 eV": 4.15, "30 eV": 8.8, "50 eV": 12.8, "70 eV": 13.6, "100 eV": 13.3, "200 eV": 10.5, "500 eV": 6.14, "1000 eV": 3.71}, "its_peak": {"eV": 75, "Å²": 13.7}, "BEB_rate_coefficient_for_Maxwellian_electrons_m³_per_s": {"kT = 2 eV": {"value": 1.6e-16, "with_the_methods'_highest_and_lowest_ionisation_energies": [1.5e-16, 1.8e-16]}, "kT = 3 eV": {"value": 1.7e-15, "with_the_methods'_highest_and_lowest_ionisation_energies": [1.7e-15, 1.9e-15]}, "kT = 5 eV": {"value": 1.4e-14, "with_the_methods'_highest_and_lowest_ionisation_energies": [1.4e-14, 1.5e-14]}, "kT = 10 eV": {"value": 8.5e-14, "with_the_methods'_highest_and_lowest_ionisation_energies": [8.4e-14, 8.7e-14]}}, "on_G₀W₀'s_levels": {"G₀W₀_levels_[binding_eV,kinetic_eV,electrons,make-up]": [[11.5, 38.3, 2, "84% C 2p"], [11.8, 28.2, 2, "54% H 1s, 44% C 2p"], [11.9, 32.2, 2, "63% C 2p, 35% H 1s"], [12.3, 29.4, 2, "51% C 2p, 47% H 1s"], [12.7, 32.1, 2, "67% C 2p, 31% H 1s"], [13.5, 27.8, 2, "59% C 2p, 39% H 1s"], [14.1, 28.2, 2, "59% C 2p, 36% H 1s"], [14.1, 32.2, 2, "83% C 2p"], [15.2, 25.9, 4, "70% C 2p, 26% H 1s"], [16.3, 22.7, 2, "68% C 2p, 27% H 1s"], [19.3, 31.4, 2, "36% C 2p, 34% H 1s"], [20.0, 36.7, 2, "39% C 2s, 35% H 1s"], [22.1, 36.8, 2, "48% C 2s, 30% H 1s"], [24.1, 35.9, 2, "58% C 2s, 26% H 1s"], [25.5, 35.1, 2, "66% C 2s, 24% H 1s"], [279.2, 435.5, 10, "99% C 1s", "DFT's"]], "BEB_cross_section_Å²": {"12 eV": 0.0668, "15 eV": 1.49, "20 eV": 4.94, "30 eV": 10.1, "50 eV": 14.2, "70 eV": 15.0, "100 eV": 14.5, "200 eV": 11.4, "500 eV": 6.61, "1000 eV": 3.99}, "its_peak": {"eV": 72, "Å²": 15.0}, "BEB_rate_coefficient_for_Maxwellian_electrons_m³_per_s": {"kT = 2 eV": 2e-16, "kT = 3 eV": 2.1e-15, "kT = 5 eV": 1.7e-14, "kT = 10 eV": 9.8e-14}, "agreement": "Its first level, at 11.46 eV, is 3% above ωB97M-V's vertical ionisation energy. Its peak is 10% above that on Hartree–Fock's levels, and its rate at kT = 3 eV is 24% above theirs."}, "in_ωB97M-V": {"dipole_moment_D": 0.09, "mean_polarisability_Å³": 9.89}, "atoms_in_ωB97X-D3(BJ)_Å": "C 0.000 0.000 0.000; C -1.278 0.174 -0.818; C -2.536 0.277 0.045; C -3.822 0.452 -0.764; C -5.072 0.553 0.108; H 0.889 -0.071 -0.646; H 0.151 0.850 0.686; H -0.043 -0.916 0.613; H -1.389 -0.672 -1.520; H -1.196 1.079 -1.447; H -2.622 -0.628 0.675; H -2.429 1.124 0.748; H -3.926 -0.396 -1.466; H -3.734 1.356 -1.393; H -5.983 0.678 -0.500; H -5.008 1.412 0.796; H -5.202 -0.353 0.723", "run_times": ["ωB97X-D3(BJ) relaxations of a neutral species, with its vibrations, and its single points in four functionals and with spin–orbit coupling, and its ions at that structure, its Hartree–Fock orbitals and its dipole in small fields, in PySCF (17 atoms): 448 s on 4 vCPUs (AMD EPYC).", "ωB97X-D3(BJ) single points of a neutral and its cation, with the neutral's Hartree–Fock orbitals and G0W0 levels, in PySCF (17 atoms): 46 s on 4 vCPUs (AMD EPYC)."]}